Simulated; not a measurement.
{"series": "Loss of I from TaIₙ as a radical, in the gas", "what_changes": "the number of ligands, n", "about": "These values are gathered from the members' own records, and the series may have further members that aren't given here. A pair of members is compared in the methods that have both. The methods disagree on it if two put it in opposite orders, each by more than any stated margin, and it's otherwise too close to tell if one is within that margin. Signs are counted likewise. A percentage is null where the mean size is within the margin. Agreement between methods doesn't show that they're right.", "quantities": [{"quantity": "the reaction's enthalpy at 298 K, in kJ/mol", "methods_and_checks": ["Single points, in Gaussian bases, on PBE0-D3(BJ) structures, with shared vibrational and spin–orbit terms. CCSD(T) is in a triple-zeta basis, with MP2's correction to quadruple zeta. A member may never have been made. The check that follows covers only the members that are marked as within it. On 30 measured transition metals' bond enthalpies (nearly all to F, Cl or methyl, and none of them to Zr or Hf), ωB97M-V is off by a mean of 18 kJ/mol (4.8%), and passes the marks that were set beforehand."], "members": [{"member": "TaI5", "note": "It's within the check. ωB97M-V's reaction energy is 31 kJ/mol below CCSD(T)'s 212 (both electronic), so the main value is unsure.", "ωB97M-V": 150.9, "PBE0-D3(BJ)": 185.7, "r²SCAN-D4": 184.7, "ωB97M(2)": 187.3, "CCSD(T)": 181.5}, {"member": "TaI4", "note": "It's within the check.", "ωB97M-V": 279.9, "PBE0-D3(BJ)": 301.3, "r²SCAN-D4": 300.9, "ωB97M(2)": 308.3, "CCSD(T)": 302.4}, {"member": "TaI3", "note": "It's within the check. In ωB97M-V the broken-symmetry doublet (a mixture of spins, with ⟨S²⟩ = 1.20 in ωB97M-V) of TaI2 is only 8 kJ/mol higher, which is too little to be sure of its spin.", "ωB97M-V": 308.4, "PBE0-D3(BJ)": 317.9, "r²SCAN-D4": 321.3, "ωB97M(2)": 321.1, "CCSD(T)": 317.7}, {"member": "TaI2", "note": "It's within the check. In ωB97M-V the broken-symmetry doublet (a mixture of spins, with ⟨S²⟩ = 1.20 in ωB97M-V) of TaI2 is only 8 kJ/mol higher, which is too little to be sure of its spin. TaI has a degenerate ground state, whose spin–orbit lowering (about 34 kJ/mol to first order) is treated only roughly, and may be missed in part or wholly. Every method shares that error. The methods disagree on the spin of TaI: the quintet is lower in PBE0-D3(BJ) and r²SCAN-D4 and ωB97M(2). Every value is for the triplet.", "ωB97M-V": 361.9, "PBE0-D3(BJ)": 397.5, "r²SCAN-D4": 390.4, "ωB97M(2)": 401.3, "CCSD(T)": 386.4}, {"member": "TaI", "note": "It's within the check. TaI has a degenerate ground state, whose spin–orbit lowering (about 34 kJ/mol to first order) is treated only roughly, and may be missed in part or wholly. Every method shares that error. The methods disagree on the spin of TaI: the quintet is lower in PBE0-D3(BJ) and r²SCAN-D4 and ωB97M(2). Every value is for the triplet. Ta has a degenerate ground state, whose spin–orbit lowering (about 47 kJ/mol to first order) is treated only roughly, and may be missed in part or wholly. Every method shares that error.", "ωB97M-V": 233.1, "PBE0-D3(BJ)": 264.3, "r²SCAN-D4": 286.6, "ωB97M(2)": 252.8, "CCSD(T)": 251.4}], "agreement": {"margin": 4.0, "all methods": {"on_each_member's_sign": {"agree": 5, "disagree": 0}, "on_each_pair's_order": {"agree": 10, "disagree": 0}}, "PBE0-D3(BJ) against ωB97M-V": {"on_each_member's_sign": {"agree": 5, "disagree": 0}, "on_each_pair's_order": {"agree": 10, "disagree": 0}, "mean_difference": 26.5, "mean_absolute_difference_as_percent_of_the_mean_size": 9.9, "mean_absolute_difference_in_changes_between_members_as_percent_of_their_mean_size": 13.2}, "r²SCAN-D4 against ωB97M-V": {"on_each_member's_sign": {"agree": 5, "disagree": 0}, "on_each_pair's_order": {"agree": 10, "disagree": 0}, "mean_difference": 29.9, "mean_absolute_difference_as_percent_of_the_mean_size": 11.2, "mean_absolute_difference_in_changes_between_members_as_percent_of_their_mean_size": 18.9}, "ωB97M(2) against ωB97M-V": {"on_each_member's_sign": {"agree": 5, "disagree": 0}, "on_each_pair's_order": {"agree": 10, "disagree": 0}, "mean_difference": 27.3, "mean_absolute_difference_as_percent_of_the_mean_size": 10.2, "mean_absolute_difference_in_changes_between_members_as_percent_of_their_mean_size": 14.1}, "CCSD(T) against ωB97M-V": {"on_each_member's_sign": {"agree": 5, "disagree": 0}, "on_each_pair's_order": {"agree": 10, "disagree": 0}, "mean_difference": 21.0, "mean_absolute_difference_as_percent_of_the_mean_size": 7.9, "mean_absolute_difference_in_changes_between_members_as_percent_of_their_mean_size": 9.8}}}, {"quantity": "the length of the bond that breaks, in Å", "methods_and_checks": ["Relaxed in PBE0-D3(BJ), in the DFT code. On 33 measured gas-phase bond lengths, PBE0-D3(BJ) is off by a mean of 0.009 Å (0.5%), and passes the marks that were set beforehand."], "members": [{"member": "TaI5", "PBE0-D3(BJ)": 2.693}, {"member": "TaI4", "PBE0-D3(BJ)": 2.613}, {"member": "TaI3", "PBE0-D3(BJ)": 2.622}, {"member": "TaI2", "PBE0-D3(BJ)": 2.628}, {"member": "TaI", "PBE0-D3(BJ)": 2.608}]}]}